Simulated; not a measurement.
{"title": "A matched pair for the selective deposition of Mo: MoCl₅, with EtOH as the inhibitor, on TiSi₂(001) and on SiO₂", "precursor": "MoCl₅ [molybdenum pentachloride]", "inhibitor": "EtOH [ethanol]", "co-reactant": "H₂ [hydrogen]", "series": ["Selective deposition: MoCl₅ [molybdenum pentachloride], after EtOH [ethanol], on two surfaces. The first is each member in turn, and the second is amorphous SiO₂ with 4.1 OH per nm²", "Selective deposition: MoCl₅ [molybdenum pentachloride], after each inhibitor, on two surfaces. The first is bare C54-TiSi₂(001), and the second is amorphous SiO₂ with 4.1 OH per nm²"], "method": "Plane-wave PAW DFT, on periodic slabs. Learned potentials quenched any glass and proposed the poses and paths, and r²SCAN+rVV10 refined the lowest, so it gives the structures, bond lengths and charges. The other functionals' energies are single points on those structures, with hybrids only where the slab has a gap. A lower pose or path may exist, and only a few sorts of first reaction were searched. On a layer those were up to three sorts at what is left of the surface, and one attack on the inhibitor.", "known_errors": "Such calculations failed our test of whether they predict a measured selectivity. A kinetic rule, which we fixed beforehand, turned their energies into a call of growth on one surface, on the other, or with no selectivity. It was right for 22 of 50 published cases (44%), where always saying “no selectivity” is right for 25. Of the 25 selective cases it got 6 and had 3 backwards, and it called 9 of the other 25 selective. Where all the functionals agreed it was right for 19 of 38. On 24 further cases it got 11, as does that same guess. This tests the slabs, the energies and that rule together, and says nothing of any one energy's accuracy. The simpler comparisons of rates that are given here weren't tested themselves, and neither they nor the methods' agreement should be read as a forecast of whether or where a film grows. Each surface is one small, ideal patch, which is taken to stay as it is. A rate is that of the most reactive site that was found, however scarce, so a face with few such sites can seem as reactive as one with many. Steps, grain boundaries, dirt, later reactions, the precursor's decomposition in the gas and the growth of nuclei are left out, so a ratio of first steps' rates isn't a film's selectivity. This method's transition states missed our check against measurements: r²SCAN+rVV10 put 18 of 19, mostly of small molecules on silicon and metals, lower against the gas than experiments do, and was off by 0.38 eV on average (76% of their mean size, or 3.7 decades in a rate at 250 °C), and rev-vdW-DF2 by 0.30 eV (59%). A second check judged r²SCAN+rVV10's mean errors by pass marks that we fixed beforehand. Its measurements are mostly of small molecules, and its desorptions mostly of weakly bound ones, near 200 K. The 55 free-energy barriers to desorption from metals were 22% off, mostly too high, which passes, but is no better than guessing one value for all (rev-vdW-DF2 was 30% off, mostly too low, and misses). Without Au and Ag r²SCAN+rVV10's error is 32%, which would miss. The 31 on bare oxides and graphite were 18% off, which passes (rev-vdW-DF2 was 29% off, and misses). The 20 prefactors of desorption were 1.5 decades off, mostly too high, which only just passes, but is no better than guessing one value for all. The 16 free-energy barriers to a first reaction on metals were 26% off, mostly too low, which misses (rev-vdW-DF2 was 26% off, mostly too low, and misses). The 14 free-energy barriers to a layer's decomposition on metals were 51% off, mostly too high, which misses, and is no better than guessing one value for all (rev-vdW-DF2 was 50% off, and misses). The worst was four times too high, in a perfect layer that left its fragments no free site, and 3 more layers gave no value. The 10 chances that a precursor reacts at a collision were 4.2 decades off, too high in 8, which misses, and is no better than guessing one value for all (rev-vdW-DF2 was 4.0 decades off, too high in 8, and misses). About half of those references are our estimates from the dose that saturates a face, whereas the calculation is for its best site. The 12 chances that H₂ or CH₄ reacts at a collision with a metal were 1.6 decades off, too high in 12, which passes (rev-vdW-DF2 was 1.0 decades off, too high in 10, and passes). The 43 full layers' densities were 27% off, which misses. On metals the outcome was right for 42 of 43 molecules that react on heating, and 18 of 27 that leave whole, which misses. Another 5 of its slowest cases hadn't ended. No rate was checked for a precursor of Mo, Ru or Hf, on a native oxide, or for any precursor on a layer. The TiSi₂(001) slab isn't in its lowest form. The values here count from the slab as it was prepared, unless they say otherwise. We didn't test whether a state has taken a lower form. The SiO₂ slab isn't in its lowest form. The values here count from the slab as it was prepared, unless they say otherwise.", "definitions": "Energies are electronic ones, in eV, with no zero-point term. A binding energy, a top and a reaction energy count from the surface and the molecule apart, and are negative where they lie lower. A reaction's top is its highest saddle, or what stands in for one, and its products may lie higher still. Its barrier is that top above the whole molecule's bound state, as it's given. No barrier was searched between that state and the gas or a path's start, so the desorption barrier is taken as the binding's size. A reaction's values are those of the site where its path was followed, and its product may lie lower at another. A table of the fastest reaction's rates takes each method's own fastest at each temperature. But on a layer each reaction's way in from the gas was followed too, and gives the top where it's the harder step. A layer's loss counts from the intact layer, with any co-reactant apart. It's that of one of the better-held molecules, so a weaker one may go sooner, and the last ones later. A method that has no value for it is given r²SCAN+rVV10's in the fates. Those and the uptakes are a freshly dosed layer's, before any co-reactant. A star marks what is bound to the surface, and ·H a molecule or ligand that has taken up a hydrogen.", "rates": {"about": "Rates are by transition-state theory, from each named method's energies on r²SCAN+rVV10's structures, with a value for each temperature. The spread is the range of the methods' logarithms. rev-vdW-DF2 and optB88-vdW are close kin, so their agreement shows little. Gases are ideal, with their translation, rigid rotation, symmetry number and spin. Calculated vibrations are r²SCAN+rVV10's harmonic ones, of the whole molecule and of the surface's light atoms that it engages. A small imaginary one counts as real, and any under 50 cm⁻¹ is raised to that. Vibrations from the clean face are r²SCAN+rVV10's harmonic ones for the same sort of state without the inhibitor, so they leave out any entropy that crowding takes. Estimated vibrations come from a rule of ours, which turns a gas's rigid motions into soft vibrations and is fitted to calculated ones, so their prefactors are only typical ones. On 919 calculated states, most of them outside that fit, it misses the free energy's thermal part by 12% on average (about 13-fold in a rate at 280 °C), and by far more with bulky ligands, so it's shifted to match a like calculated state where there is one. Every site is taken to cover 0.2 nm², to match the calculated one, to ignore its neighbours and to trap each molecule that strikes it while it's empty. Desorption follows from that by detailed balance. “At once” marks a constant over kT/h, about 10¹³ s⁻¹, where this theory fails and no spread is given. A reaction's rate is how fast an unreacted site is converted for good, if that were its only reaction. A product can fall back until its by-product leaves, or until a further step uses it up, which is assumed to take a second. Only the time that a site spends unreacted is counted, so a rate can exceed that step's. A layer's group that leaves as a molecule counts as lost only once it's in the gas. An H atom that splits off an arriving molecule on a metal is assumed not to return. The rate includes the wait for a molecule, so it can't exceed the collisions, and methods that all reach that limit may still differ on the barrier. Tunnelling, other conformers and a weakly bound molecule's free gliding are left out, so the spread isn't the whole error. These are single steps on an ideal face, and not rates of growth.", "celsius": [250, 400, 550], "pressures_Pa": {"precursor": 10, "inhibitor": 100, "co-reactant": 100}}, "surfaces": {"TiSi₂(001)": {"is": "bare C54-TiSi₂(001)", "note": "This four-layer slab takes a slight (2×1) distortion, which is calculated and not a measured one.", "work_function_eV": {"r²SCAN+rVV10": 3.84}}, "SiO₂": {"is": "amorphous SiO₂ with 4.1 OH per nm²", "note": "This is one patch of 1.5 nm² of one glass, whose sites differ from each other and from other patches'. It has strained small rings, and hollows about 5 Å deep.", "slab's_band_edges_from_the_vacuum_eV": {"r²SCAN+rVV10": {"highest_filled": -8.15, "lowest_empty": -1.93}, "HSE06-D3(BJ)": {"highest_filled": -9.09, "lowest_empty": -1.75}}}}, "precursor_on_the_clean_surfaces": {"TiSi₂(001)": {"cell": "1.57 nm², 96 atoms before the gas, 3×3 k-points and 510 eV", "whole_molecule": {"held_by": "2 bonds between its Mo and the face's Si, 4 bonds between its Cl and the face's Ti and 2 bonds between its Cl and the face's Si", "shortest_distances_Å": {"its Mo to the face's Si": 2.5, "its Cl to the face's Ti": 2.34, "its Cl to the face's Si": 2.71}, "its_most_stretched_bond": "Mo–Cl, by 15%", "bader_charge_of_the_bound_molecule_e": -1.87, "binding_energy_eV": {"r²SCAN+rVV10": -7.48, "rev-vdW-DF2": -7.02, "optB88-vdW": -7.0, "spread": "0.48 eV (6%)"}, "vibrations": "calculated", "desorption": {"log10_prefactor_per_second_at_400_C": 18.8, "log10_rate_constant_per_second": {"r²SCAN+rVV10": [-51.9, -36.1, -26.2], "rev-vdW-DF2": [-47.4, -32.6, -23.3], "optB88-vdW": [-47.2, -32.5, -23.2], "spread": [4.7, 3.6, 3.0]}}}, "fastest_reaction_by_r²SCAN+rVV10_at_400_C": {"equation": "MoCl₅ → MoCl₃* + Cl* + Cl*, in which further bonds part too", "sort": "scission of its Mo–Cl bond", "lengths_at_its_top_Å": {"Mo–Cl, parting": 3.35}, "bader_charge_of_the_gas's_atoms_at_its_end_e": -2.12, "reaction_energy_eV": {"r²SCAN+rVV10": -7.87, "rev-vdW-DF2": -7.39, "optB88-vdW": -7.43, "spread": "0.48 eV (6%)"}, "vibrations": "calculated", "log10_prefactor_per_second_at_400_C": 12.6, "notes_on_the_results": {"doubts": ["Bonds other than its own changed too, and the energies include that."]}}}, "SiO₂": {"cell": "1.45 nm², 101 atoms before the gas, 1×1 k-points and 540 eV", "whole_molecule": {"held_by": "1 bond between its Mo and the face's O and 1 hydrogen bond between its Cl and the face's H", "shortest_distances_Å": {"its Mo to the face's O": 2.28, "its Cl to the face's H": 2.11}, "bader_charge_of_the_bound_molecule_e": -0.04, "binding_energy_eV": {"r²SCAN+rVV10": -1.08, "rev-vdW-DF2": -0.9, "optB88-vdW": -1.18, "HSE06-D3(BJ)": -1.15, "spread": "0.28 eV (26%)"}, "vibrations": "calculated", "desorption": {"log10_prefactor_per_second_at_400_C": 17.6, "log10_rate_constant_per_second": {"r²SCAN+rVV10": [8.3, 10.4, 11.7], "rev-vdW-DF2": [10.0, 11.7, 12.8], "optB88-vdW": [7.4, 9.7, 11.1], "HSE06-D3(BJ)": [7.6, 9.9, 11.3], "spread": [2.6, 2.0, 1.7]}}}, "fastest_reaction_by_r²SCAN+rVV10_at_400_C": {"equation": "O–H* + MoCl₅ → O–MoCl₄* + HCl", "doubts": ["Some of these results are doubtful; see the notes after them."], "sort": "exchange of its Cl with the face's O–H", "lengths_at_its_top_Å": {"O–H, parting": 1.83, "H–Cl, forming": 1.31, "Mo–O, forming": 1.96}, "reaction_energy_with_the_by_product_in_the_gas_eV": {"r²SCAN+rVV10": -0.2, "rev-vdW-DF2": -0.15, "optB88-vdW": -0.4, "HSE06-D3(BJ)": -0.35, "spread": "0.25 eV (125%)"}, "the_same_with_the_product_settled_to_a_lower_form_which_the_rates_do_not_use_eV": {"r²SCAN+rVV10": -0.67, "rev-vdW-DF2": -0.5, "optB88-vdW": -0.65, "HSE06-D3(BJ)": -0.72, "spread": "0.22 eV (33%)"}, "desorption_barrier_of_the_by_product_eV": {"r²SCAN+rVV10": 0.34, "rev-vdW-DF2": 0.31, "optB88-vdW": 0.4, "HSE06-D3(BJ)": 0.37, "spread": "0.09 eV (26%)"}, "vibrations": "calculated", "log10_prefactor_per_second_at_400_C": 13.3, "notes_on_the_results": {"doubts": ["Another proposed path, which might be lower, came to nothing in DFT."]}}, "other_reactions": [{"equation": "MoCl₅ → MoCl₄* + Cl*", "no_result": "DFT followed it, but its top, its product or its rate was unsound, so its values are left out. As calculated it wasn't clearly faster than those that are given, though it might be."}]}}, "inhibitor_on_the_clean_surfaces": {"TiSi₂(001)": {"cell": "1.57 nm², 96 atoms before the gas, 3×3 k-points and 540 eV", "whole_molecule": {"held_by": "1 bond between its O and the face's Ti", "shortest_distances_Å": {"its O to the face's Ti": 2.13}, "bader_charge_of_the_bound_molecule_e": -0.01, "binding_energy_eV": {"r²SCAN+rVV10": -1.24, "rev-vdW-DF2": -1.15, "optB88-vdW": -1.2, "spread": "0.09 eV (7%)"}, "vibrations": "calculated", "desorption": {"log10_prefactor_per_second_at_400_C": 16.0, "log10_rate_constant_per_second": {"r²SCAN+rVV10": [5.3, 7.7, 9.2], "rev-vdW-DF2": [6.2, 8.4, 9.8], "optB88-vdW": [5.7, 8.0, 9.5], "spread": [0.9, 0.7, 0.6]}}}, "fastest_reaction_by_r²SCAN+rVV10_at_400_C": {"equation": "EtOH → OEt* + H*, by O–H scission", "doubts": ["Some of these results are doubtful; see the notes after them."], "sort": "scission of its O–H bond", "lengths_at_its_top_Å": {"O–H, parting": 1.3}, "bader_charge_of_the_gas's_atoms_at_its_end_e": -1.24, "vibrations": "calculated", "log10_prefactor_per_second_at_400_C": 12.9, "notes_on_the_results": {"doubts": ["By r²SCAN+rVV10 at 400 °C its H could return within a second, so its rate holds only if that H is carried off.", "Its reaction energy is that of a lower form of the product, to which no way was calculated."]}}, "other_reactions": [{"equation": "EtOH → C₂H₅O* + H*, by C–H scission, with further changes of bonds", "notes_on_the_results": {"doubts": ["Bonds other than its own changed too, and the energies include that."]}}]}, "SiO₂": {"cell": "1.45 nm², 101 atoms before the gas, 1×1 k-points and 540 eV", "whole_molecule": {"held_by": "1 hydrogen bond between its O and the face's H and 1 hydrogen bond between its H and the face's O", "shortest_distances_Å": {"its O to the face's H": 1.59, "its H to the face's O": 1.91}, "bader_charge_of_the_bound_molecule_e": 0.04, "binding_energy_eV": {"r²SCAN+rVV10": -1.0, "rev-vdW-DF2": -0.98, "optB88-vdW": -1.11, "HSE06-D3(BJ)": -1.01, "ωB97M-V": -0.96, "spread": "0.15 eV (15%)"}, "vibrations": "calculated", "desorption": {"log10_prefactor_per_second_at_400_C": 16.8, "log10_rate_constant_per_second": {"r²SCAN+rVV10": [8.3, 10.2, 11.4], "rev-vdW-DF2": [8.5, 10.4, 11.5], "optB88-vdW": [7.3, 9.4, 10.7], "HSE06-D3(BJ)": [8.2, 10.1, 11.3], "ωB97M-V": [8.7, 10.5, 11.6], "spread": [1.4, 1.1, 0.9]}}}, "fastest_reaction_by_r²SCAN+rVV10_at_400_C": {"equation": "OH* + EtOH → OEt* + H₂O", "doubts": ["Some of these results are doubtful; see the notes after them."], "sort": "condensation of its O–H with the face's O–H group", "lengths_at_its_top_Å": {"O–H, parting": 1.16, "Si–O, forming": 1.79, "H–O, forming": 1.18}, "reaction_energy_with_the_by_product_in_the_gas_eV": {"r²SCAN+rVV10": -0.16, "rev-vdW-DF2": -0.16, "optB88-vdW": -0.21, "HSE06-D3(BJ)": -0.16, "ωB97M-V": -0.19, "spread": "0.05 eV (31%)"}, "desorption_barrier_of_the_by_product_eV": "The products lie under 0.1 eV higher apart than where the path ended, which may be a strained state.", "vibrations": "calculated", "log10_prefactor_per_second_at_400_C": 11.5, "notes_on_the_results": {"doubts": ["A stretch of its way has no located saddle, and a higher one may lie there.", "One of its bonds parts where no saddle was located, so its saddle is that of another stage."]}}, "other_reactions": [{"equation": "EtOH → OEt* + H*, by O–H scission, opening one of the face's Si–O bonds", "notes_on_the_results": {"doubts": ["At 400 °C its product mostly falls back.", "A path with a saddle 0.37 eV lower was passed over, for its poorer product or its other stages."]}}]}}, "inhibitor_layers": {"TiSi₂(001)": {"form": "a layer of C₂H₅O and H from EtOH, held by O–Ti bonds (EtOH → C₂H₅O* + H*)", "molecules_in_the_cell": 8, "molecules_per_nm2": 5.1, "height_Å": 4.8, "bonds_to_the_face": {"O–Ti": {"for_each_molecule": 1.0, "mean_Å": 1.8}}, "share_of_the_face_hidden_from_above": 0.94, "widest_opening_from_above_Å": 0.9, "widest_opening_with_one_missing_Å": 1.5, "energy_of_adding_the_first_eV": {"r²SCAN+rVV10": -2.1, "rev-vdW-DF2": -2.06, "optB88-vdW": -2.13, "spread": "0.07 eV (3%)"}, "loss_by_heat": {"equation": "C₂H₅O* → C₂H₄ + OH*", "doubts": ["Some of these results are doubtful; see the notes after them."], "reaction_energy_with_the_by_product_in_the_gas_eV": {"r²SCAN+rVV10": 1.2, "rev-vdW-DF2": 1.17, "optB88-vdW": 1.27, "spread": "0.10 eV (8%)"}, "vibrations": "calculated", "log10_rate_per_molecule_per_second": {"rev-vdW-DF2": [-0.9, 2.2, 4.2], "optB88-vdW": [-1.1, 4.0]}, "notes_on_the_results": {"doubts": ["The layer is crowded, in that its weakest molecule gains 1.0 eV less than a lone one in r²SCAN+rVV10. Any one molecule's loss can relieve that, so a fast loss may only thin the layer."]}}, "loss_by_H₂": {"equation": "C₂H₅O* + H₂ → EtOH + H*", "doubts": ["Some of these results are doubtful; see the notes after them."], "reaction_energy_with_the_by_product_in_the_gas_eV": {"r²SCAN+rVV10": 1.56, "rev-vdW-DF2": 1.47, "optB88-vdW": 1.69, "spread": "0.22 eV (14%)"}, "vibrations": "calculated", "log10_rate_per_molecule_per_second": {"r²SCAN+rVV10": [-7.3, -4.1, -2.2], "rev-vdW-DF2": [-6.5, -3.5, -1.8], "optB88-vdW": [-8.6, -5.1, -2.9], "spread": [2.1, 1.6, 1.1]}, "notes_on_the_results": {"doubts": ["Bonds changed as its surface was relaxed, so that may differ from its description.", "Bonds other than its own changed too, and the energies include that.", "The layer is crowded, in that its weakest molecule gains 1.0 eV less than a lone one in r²SCAN+rVV10. Any one molecule's loss can relieve that, so a fast loss may only thin the layer."]}}}, "SiO₂": {"form": "a layer of C₂H₅O from EtOH, held by O–Si bonds, in place of some of the face's OH (EtOH + OH* → C₂H₅O* + H₂O)", "molecules_in_the_cell": 5, "molecules_per_nm2": 3.4, "height_Å": 2.1, "bonds_to_the_face": {"O–Si": {"for_each_molecule": 1.0, "mean_Å": 1.61}}, "hydrogen_bonds": {"the face's O–H to its O": {"for_each_molecule": 0.2, "mean_Å": 2.04}}, "share_of_the_face_hidden_from_above": 0.62, "widest_opening_from_above_Å": 4.2, "widest_opening_with_one_missing_Å": 4.8, "face's_protons_left_in_the_cell": {"O–H": 1}, "energy_of_adding_the_first_eV": {"r²SCAN+rVV10": -0.2, "rev-vdW-DF2": -0.21, "optB88-vdW": -0.29, "HSE06-D3(BJ)": -0.23, "ωB97M-V": -0.24, "spread": "0.09 eV (45%)"}, "loss_by_heat": {"equation": "C₂H₅O* + H* → EtOH", "doubts": ["Some of these results are doubtful; see the notes after them."], "reaction_energy_with_the_by_product_in_the_gas_eV": {"r²SCAN+rVV10": 2.22, "rev-vdW-DF2": 2.04, "optB88-vdW": 2.22, "HSE06-D3(BJ)": 2.13, "ωB97M-V": 2.23, "spread": "0.19 eV (9%)"}, "vibrations": "calculated", "log10_rate_per_molecule_per_second": {"r²SCAN+rVV10": [-3.4, 0.7, 3.0], "rev-vdW-DF2": [-1.8, 1.7, 3.7], "optB88-vdW": [-3.4, 0.9, 3.3], "HSE06-D3(BJ)": [-2.7, 0.9, 3.1], "ωB97M-V": [-3.6, 0.3, 2.6], "spread": [1.8, 1.4, 1.1]}, "notes_on_the_results": {"doubts": ["Another proposed path, which might be lower, came to nothing in DFT.", "The step C₂H₅O* + H* → EtOH uses up a cell's 1 remaining acidic H, so by itself it can take at most 1 of its 5 molecules, and only thins the layer."]}}, "loss_by_H₂": {"equation": "C₂H₅O* + H₂ → EtOH + H*", "doubts": ["Some of these results are doubtful; see the notes after them."], "reaction_energy_with_the_by_product_in_the_gas_eV": {"r²SCAN+rVV10": 1.33, "rev-vdW-DF2": 1.22, "optB88-vdW": 1.37, "HSE06-D3(BJ)": 1.21, "ωB97M-V": 1.31, "spread": "0.16 eV (12%)"}, "vibrations": "calculated", "log10_rate_per_molecule_per_second": {"r²SCAN+rVV10": [-17.4, -12.7, -9.7], "rev-vdW-DF2": [-16.9, -12.3, -9.4], "optB88-vdW": [-17.4, -12.7, -9.7], "HSE06-D3(BJ)": [-17.2, -12.5, -9.5], "ωB97M-V": [-18.4, -13.4, -10.3], "spread": [1.5, 1.1, 0.9]}, "notes_on_the_results": {"doubts": ["One of its bonds parts where no saddle was located, so its saddle is that of another stage."]}}, "notes_on_the_results": {"doubts": ["By r²SCAN+rVV10 this form wouldn't be taken up in 100 s at 100 Pa and then stay for a second, between 100 and 300 °C, so the layer may not form."]}}}, "precursor_on_a_full_layer": {"TiSi₂(001)": {"note": "These take the layer as given, though r²SCAN+rVV10 doesn't show it to stay at 400 or 550 °C.", "cell": "1.57 nm², with 168 atoms in the slab and its layer, 2×2 k-points and a cutoff of 540 eV", "doubts": ["Some of these results are doubtful; see the notes after them."], "whole_molecule": {"held_by": "the charge that it has traded with the surface, with no bond or hydrogen bond, going by distances", "shortest_distances_Å": {"its Cl to an inhibitor's H": 2.63}, "height_of_its_Mo_above_the_undisturbed_layer's_highest_heavy_atom_Å": 2.3, "bader_charge_of_the_bound_molecule_e": -0.78, "binding_energy_eV": {"r²SCAN+rVV10": -1.52, "rev-vdW-DF2": -1.25, "optB88-vdW": -1.45, "spread": "0.27 eV (18%)"}, "vibrations": "estimated", "desorption": {"log10_prefactor_per_second_at_400_C": 16.8, "log10_rate_constant_per_second": {"r²SCAN+rVV10": [3.6, 6.6, 8.4], "rev-vdW-DF2": [6.2, 8.6, 10.1], "optB88-vdW": [4.3, 7.1, 8.9], "spread": [2.6, 2.0, 1.7]}}}, "other_reactions": [{"equation": "[C₂H₅O]* + MoCl₅ → Cl* + [C₂H₅O]MoCl₄, where the inhibitor's group is in square brackets", "doubts": ["Some of these results are doubtful; see the notes after them."], "r²SCAN+rVV10": {"reaction_energy_with_the_by_product_in_the_gas_eV": -0.63}, "notes_on_the_results": {"doubts": ["Its saddle wasn't followed down to the reactants and the products.", "The surface without what leaves was built afresh from the undisturbed layer, which gave a lower form than the search's own. No path to that form was searched."]}}], "notes_on_the_results": {"doubts": ["The bound precursor is partly or wholly an ion, with no bond to the face or the layer. Such ions repel, so this binding holds only for about one to a cell, and doesn't show that they would fill the sites. No hybrid checked that transfer of charge, which semilocal functionals tend to overstate."]}}, "SiO₂": {"note": "These take the layer as given, though r²SCAN+rVV10 doesn't show it to stay at 250 or 400 or 550 °C.", "cell": "1.45 nm², with 131 atoms in the slab and its layer, 1×1 k-points and a cutoff of 540 eV", "not_searched": ["The clean face's reaction MoCl₅ → MoCl₄* + Cl* wasn't searched here."], "whole_molecule": {"held_by": "no bond or hydrogen bond, going by distances", "shortest_distances_Å": {"its Cl to an inhibitor's H": 2.81}, "height_of_its_Mo_above_the_undisturbed_layer's_highest_heavy_atom_Å": 0.0, "bader_charge_of_the_bound_molecule_e": 0.0, "binding_energy_eV": {"r²SCAN+rVV10": -0.63, "rev-vdW-DF2": -0.55, "optB88-vdW": -0.85, "HSE06-D3(BJ)": -0.81, "spread": "0.30 eV (48%)"}, "vibrations": "estimated", "desorption": {"log10_prefactor_per_second_at_400_C": 16.5, "log10_rate_constant_per_second": {"r²SCAN+rVV10": [11.9, 13.0, "at once"], "rev-vdW-DF2": [12.6, "at once", "at once"], "optB88-vdW": [9.7, 11.2, 12.2], "HSE06-D3(BJ)": [10.1, 11.6, 12.4], "spread": [2.9, null, null]}}}, "fastest_reaction_by_r²SCAN+rVV10_at_400_C": {"equation": "[C₂H₅O]* + MoCl₅ → Cl* + [C₂H₅O]MoCl₄, where the inhibitor's group is in square brackets", "sort": "an attack at the O that anchors the inhibitor, with a ligand going to the face's Si", "lengths_at_its_top_Å": {"Mo–Cl, parting": 2.57, "O–Si, parting": 2.4, "Mo–O, forming": 1.91, "Cl–Si, forming": 2.2}, "reaction_energy_with_the_by_product_in_the_gas_eV": {"r²SCAN+rVV10": -0.01, "rev-vdW-DF2": 0.01, "optB88-vdW": 0.09, "HSE06-D3(BJ)": -0.03, "spread": "0.12 eV"}, "desorption_barrier_of_the_by_product_eV": {"r²SCAN+rVV10": 0.77, "rev-vdW-DF2": 0.71, "optB88-vdW": 1.03, "HSE06-D3(BJ)": 0.89, "spread": "0.32 eV (42%)"}, "vibrations": "calculated and estimated", "log10_prefactor_per_second_at_400_C": 11.1}, "other_reactions": [{"equation": "O–H* + MoCl₅ → O–MoCl₄* + HCl", "doubts": ["Some of these results are doubtful; see the notes after them."], "r²SCAN+rVV10": {"reaction_energy_with_the_by_product_in_the_gas_eV": 0.05}, "notes_on_the_results": {"doubts": ["Other bonds changed too, or an inhibitor was pushed up, and the energies include that."]}}]}}, "precursor_on_a_layer_with_one_molecule_missing": {"TiSi₂(001)": {"note": "These take the layer as given, though r²SCAN+rVV10 doesn't show it to stay at 400 or 550 °C.", "cell": "1.57 nm², with 159 atoms in the slab and its layer, 2×2 k-points and a cutoff of 540 eV", "whole_molecule": {"held_by": "bonding of its Cl to the face's Ti", "shortest_distances_Å": {"its Cl to the face's Ti": 2.51}, "height_of_its_Mo_above_the_undisturbed_layer's_highest_heavy_atom_Å": 0.3, "bader_charge_of_the_bound_molecule_e": -0.82, "binding_energy_eV": {"r²SCAN+rVV10": -2.66, "rev-vdW-DF2": -2.19, "optB88-vdW": -2.5, "spread": "0.47 eV (18%)"}, "vibrations": "estimated", "desorption": {"log10_prefactor_per_second_at_400_C": 19.4, "log10_rate_constant_per_second": {"r²SCAN+rVV10": [-4.6, 0.8, 4.2], "rev-vdW-DF2": [-0.1, 4.3, 7.0], "optB88-vdW": [-3.1, 1.9, 5.1], "spread": [4.5, 3.5, 2.8]}}}}, "SiO₂": {"note": "These take the layer as given, though r²SCAN+rVV10 doesn't show it to stay at 250 or 400 or 550 °C.", "cell": "1.45 nm², with 125 atoms in the slab and its layer, 1×1 k-points and a cutoff of 540 eV", "not_searched": ["The clean face's reaction MoCl₅ → MoCl₄* + Cl* wasn't searched here."], "whole_molecule": {"held_by": "bonding of its Mo to the face's O", "shortest_distances_Å": {"its Mo to the face's O": 2.25}, "height_of_its_Mo_above_the_undisturbed_layer's_highest_heavy_atom_Å": 1.5, "bader_charge_of_the_bound_molecule_e": -0.09, "binding_energy_eV": {"r²SCAN+rVV10": -1.08, "rev-vdW-DF2": -0.94, "optB88-vdW": -1.16, "HSE06-D3(BJ)": -1.12, "spread": "0.22 eV (20%)"}, "vibrations": "estimated", "desorption": {"log10_prefactor_per_second_at_400_C": 17.6, "log10_rate_constant_per_second": {"r²SCAN+rVV10": [7.7, 9.9, 11.3], "rev-vdW-DF2": [9.0, 11.0, 12.2], "optB88-vdW": [6.9, 9.3, 10.8], "HSE06-D3(BJ)": [7.4, 9.7, 11.1], "spread": [2.1, 1.7, 1.4]}}}, "other_reactions": [{"equation": "[C₂H₅O]* + MoCl₅ → Cl* + [C₂H₅O]MoCl₄, where the inhibitor's group is in square brackets", "r²SCAN+rVV10": {"reaction_energy_with_the_by_product_in_the_gas_eV": -0.03}}]}}, "comparison": {"about": "These are calculated steps on ideal slabs, and no forecast of whether or where a film grows, even where the methods agree. A rule that we built on such steps called 22 of 50 published cases of selective deposition rightly (44%), where always saying “no selectivity” gets 25. What follows comes from the same states as the rates above. The precursor's uptake is how often an empty site gains it for at least a second. Where the bound molecule stays that long, every collision is assumed to count, less any that a calculated saddle before that state turns back. Otherwise it's the collisions times the chance of its likeliest reaction that leaves its central atom there. It has a range where a product can fall back or carry that atom off, or where the whole molecule, if it ignored its neighbours, would fill most sites but leaves within a second, as the further step that uses that state up takes a second or no time. Where r²SCAN+rVV10 has a by-product leave within that second, its calculated exit is the further step, and gives no range. By our own criterion the inhibitor stays where a lone molecule takes the layer's form within 100 s at 100 Pa, and then can't return to the gas within a second. A form that loses an H to a metal, or an acidic one to a bare metallic nitride's N or a metal's adsorbed O (whose hop to the metal is assumed), stays instead unless it's over 0.2 eV uphill in free energy, with that H adsorbed or gone as H₂ at 0.1 Pa, and always where we lack the H's energy. The layer is then taken to be complete, unless heat removes one of its molecules, or takes one over the top of a scission on a metal (other than a β hydrogen's), within a second, which may only thin it, and the precursor then has no rate. Nor has it where a form that wouldn't last crosses such a top, or loses one of two fragments other than H, sooner than it returns to the gas. Otherwise, where no form stays the surface is taken to be clean, though a few molecules may still break there, and where only another form does, whose layer wasn't calculated, the precursor has no rate. A layer is full by our own cut-off on what a further molecule gains, and a missing molecule's site is as it was before the inhibitor came. Further bonds, cross-links and reactions of a molecule's leftover ligands are left out, and only a few sorts of loss were searched. A form that has given off a by-product is assumed not to return, though on a hydroxylated oxide it might, by taking a neighbouring OH's proton.", "the_inhibitor's_fate": {"TiSi₂(001)": {"rev-vdW-DF2": ["stays unless it decomposes", "thins or decomposes", "thins or decomposes"], "optB88-vdW": ["stays unless it decomposes", "thins or decomposes", "thins or decomposes"]}, "SiO₂": {"r²SCAN+rVV10": ["reacts too slowly to stay", "is thinned by heat", "is thinned by heat"], "rev-vdW-DF2": ["reacts too slowly to stay", "reacts too slowly to stay", "is thinned by heat"], "optB88-vdW": ["reacts too slowly to stay", "is thinned by heat", "is thinned by heat"], "HSE06-D3(BJ)": ["reacts too slowly to stay", "reacts too slowly to stay", "reacts too slowly to stay"], "ωB97M-V": ["reacts too slowly to stay", "reacts too slowly to stay", "reacts too slowly to stay"]}}, "log10_of_the_precursor's_uptake_on_TiSi₂(001)_over_that_on_SiO₂": {"without the inhibitor": {"r²SCAN+rVV10": [2.2], "rev-vdW-DF2": [2.5, 2.8], "optB88-vdW": [0.0, 0.4]}}, "at_400_C": {"without the inhibitor": "By r²SCAN+rVV10, on TiSi₂(001) the precursor binds by 7.5 eV and stays, and is assumed to be taken up at every collision, which is an upper limit, as any barrier on its way in is left out. On SiO₂ the precursor is taken up by reacting (O–H* + MoCl₅ → O–MoCl₄* + HCl), at about 10^2 s⁻¹. On SiO₂ that reaction may have an easier way than the one that is given, so the rate may be too low. Its calculated uptake is at least tenfold faster on TiSi₂(001) by r²SCAN+rVV10 and rev-vdW-DF2, but within tenfold on the two by optB88-vdW. It's over 1 s⁻¹ on both by all 3 methods."}}, "run_times": {"about": "Measured hours of all the calculations that this pair draws on, most of which other records share. A card is a GPU.", "programs": ["dft", "dft", "PET-MAD-S 1.6.0", "simple-dftd3 1.7"], "r²SCAN+rVV10": {"core_hours": 2306.02}, "rev-vdW-DF2": {"core_hours": 153.99}, "optB88-vdW": {"core_hours": 163.42}, "HSE06-D3(BJ)": {"core_hours": 1.73, "card_hours": 0.27}, "ωB97M-V": {"core_hours": 0.88, "card_hours": 0.2}, "searches, and other runs": {"core_hours": 718.95, "card_hours": 0.24}}}